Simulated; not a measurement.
{"formula": "Sc4CoCu", "space_group": "P4/mmm", "property": "magnetic ground state among collinear orders", "method": {"name": "r²SCAN", "program": "dft", "known_error": "On metals of V to Ni other than oxides and halides in our tests, it told rightly whether a magnet has a net moment or is an antiferromagnet in 82 of 96, made strong magnets' net moments 14% too large on average, and gave moments to 13 of 22 that have no magnetic order. Its competing phases and elements may have used any of our builds. Put on one zero, their energies agreed within 0.13 meV per atom in nine of ten, but about one magnetic run in fifty ended in another state."}, "notes": ["The moments are spins alone, and a site's is that within a sphere whose radius is about 0.4 of its atom's shortest bond.", "A label such as Sc1 counts that element's sites, in the structure's order.", "r²SCAN puts the magnetic metals Cr, Fe and Co too low in energy beside many of their compounds, so one that has been made can seem unstable, most of all where that element is among its competing phases.", "Plain r²SCAN's moments in the antiferromagnetic metals that we tested were about right where the measured ones are large, but 1 to 2 μB too high where those are about 2 μB or less. Plain r²SCAN also gives moments, small or large, to many metals that have no magnetic order."], "caution": "Some of these results are doubtful; see the notes after them.", "structure": {"cell": {"a": 3.196, "c": 11.497}, "sites": [["Sc", "2g", 0, 0, 0.36], ["Sc", "2h", 0.5, 0.5, 0.1316], ["Co", "1a", 0, 0, 0], ["Cu", "1d", 0.5, 0.5, 0.5]], "relaxed_in": "r²SCAN", "starting_structure": "a calculated one from the Alexandria database"}, "values": {"magnetic_order": "antiferromagnetic", "kind_of_order_is_decided_in_this_method": true, "net_moment_μB_per_formula_unit": 0.0, "site_moments_μB": {"Sc1": [0.07, -0.07], "Sc2": [0.13, -0.13], "Co": [1.4, -1.4]}, "list_of_orders": [{"order": "the ground state's order (spins opposed in none of the Co–Co pairs at 3.19 Å, none at 4.51 Å and all at 11.53 Å)", "energy_meV_per_magnetic_atom": -10.9}, {"order": "spins opposed in none of the Co–Co pairs at 3.19 Å, none at 4.51 Å and half at 11.53 Å", "energy_meV_per_magnetic_atom": -7.1}, {"order": "parallel spins", "energy_meV_per_magnetic_atom": 0}, {"order": "spins opposed in half of the Co–Co pairs at 3.19 Å, all at 4.51 Å and none at 11.53 Å", "energy_meV_per_magnetic_atom": 123}, {"order": "spins opposed in all of the Co–Co pairs at 3.19 Å, none at 4.51 Å and none at 11.53 Å", "energy_meV_per_magnetic_atom": 222}]}, "ground_state": {"method": "r²SCAN", "program": "dft", "energy_above_hull_meV_per_atom": 20}, "notes_on_the_results": {"notes": ["By their coarse meshes of k-points, the list's energies can be several meV off.", "Spins are parallel out to 10.11 Å, and opposed in all of the Co–Co pairs at 11.50 Å and in none at 11.52 Å. The spins form alternating (001) layers, 11.5 Å apart.", "This is the lowest state found from nine collinear starts. The list's distances and energies, per Co, are from rougher runs with fewer k-points, on the structure relaxed from parallel spins. With the two compared states relaxed and with the full k-points, this state lies 9.3 meV per Co below parallel spins. The list leaves out further states, from +124 up."]}}